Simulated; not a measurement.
{"formula": "Fe7Sb10O18Br8", "space_group": "P-1", "property": "band gap and magnetic moments under pressure", "method": {"name": "r²SCAN+U+rVV10 (U = 2.5 eV on Fe), from cells of slightly less and more volume with the shape and atoms relaxed, at 0 K", "program": "dft", "known_error": "In our tests of r²SCAN on nine mostly stiff crystals without moments, the gap's dE/d ln V was on average 1.0 eV from the measured one and its dE/dP 7 meV per GPa, though a soft crystal's error per GPa can be many times that, and those tests say nothing of a magnet's slopes."}, "notes": ["Its molecules, chains or layers are only weakly bound to one another, so the modulus, and any slope per GPa, is rough.", "The slopes leave out spin–orbit coupling, which can change them.", "The remaining notes are on the crystal's structure and ground state.", "In our tests on oxides, the gap in r²SCAN with a U missed measured ones by 0.5 eV on average, and was about as often too wide as too narrow.", "r²SCAN+U+rVV10 can choose the wrong magnetic order, or give one to a crystal that really has none."], "caution": "The crystal's structure or ground state is in some doubt; see the notes after the results.", "structure": {"cell": {"a": 9.975, "b": 9.978, "c": 10.125, "alpha": 72.12, "beta": 64.1, "gamma": 64.5}, "sites": [["Fe", "1a", 0, 0, 0], ["Fe", "2i", 0.0194, 0.6391, 0.8676], ["Fe", "2i", 0.3403, 0.4691, 0.591], ["Fe", "2i", 0.3539, 0.7331, 0.7002], ["Sb", "2i", 0.0197, 0.328, 0.7671], ["Sb", "2i", 0.3119, 0.792, 0.3458], ["Sb", "2i", 0.3232, 0.4282, 0.9693], ["Sb", "2i", 0.33, 0.1354, 0.8687], ["Sb", "2i", 0.3327, 0.0875, 0.4798], ["O", "2i", 0.0645, 0.5476, 0.0761], ["O", "2i", 0.0985, 0.1491, 0.9064], ["O", "2i", 0.2156, 0.2763, 0.0207], ["O", "2i", 0.2555, 0.3004, 0.7071], ["O", "2i", 0.2608, 0.5607, 0.7954], ["O", "2i", 0.3746, 0.9567, 0.3477], ["O", "2i", 0.4051, 0.6555, 0.4963], ["O", "2i", 0.4382, 0.9123, 0.6116], ["O", "2i", 0.478, 0.2658, 0.816], ["Br", "2i", 0.02, 0.6461, 0.6069], ["Br", "2i", 0.0669, 0.9368, 0.7163], ["Br", "2i", 0.2808, 0.7774, 0.9884], ["Br", "2i", 0.3581, 0.4454, 0.3172]], "relaxed_in": "r²SCAN+U+rVV10 (U = 2.5 eV on Fe)", "starting_structure": "a measured one from the Crystallography Open Database"}, "values": {"gap_slope_with_pressure_meV_per_GPa": -57.4, "gap_slope_with_log_volume_eV": 1.62, "least_direct_gap_slope_with_log_volume_eV": 1.62, "log_moment_slope_with_log_volume": 0.01, "hydrostatic_bulk_modulus_GPa": 28.2}, "ground_state": {"method": "r²SCAN+U+rVV10", "program": "dft", "energy_above_hull_meV_per_atom": 0, "band_gap_eV": 2.24, "band_gap_with_spin_orbit_eV": 2.22, "magnetic_order": "ferrimagnetic", "kind_of_order_is_decided_in_this_method": false}, "notes_on_the_results": {"notes": ["With 2% less and more volume (steps of 0.02 in ln V), and the shape and atoms relaxed, in the same magnetic order, the pressure changes by +0.62 and −0.51 GPa, which is a bulk modulus of 28.2 GPa. Each 1% of volume changes a by 0.27%, b by 0.22% and c by 0.46%, and the angles too.", "The r²SCAN+U+rVV10 gap changes by −34 meV when squeezed and by +31 meV when stretched, so dE/d ln V is 1.62 eV and dE/dP is −57.4 meV per GPa.", "The gap stays direct, so the least direct gap has nearly the same slope.", "The integral of the spin density's size, which is 0.65 μB per atom, changes by −0.03% when squeezed and by +0.02% when stretched, so d ln m/d ln V is 0.01. The net moment doesn't change.", "The remaining notes are on the crystal's structure and ground state.", "The magnetic order is undecided, since the lowest states are too close to rank with confidence."]}, "run_times": {"this_property": ["r²SCAN+U+rVV10 relaxation in a fixed cell, 11 runs (43 atoms, 4×4×4 k-mesh, spin-polarised): from 3.6 min (3 steps) to 9.0 min (5 steps) on 16 vCPUs, summing to 70 min.", "r²SCAN+U+rVV10 single point with band energies, 3 runs (43 atoms, 4×4×4 k-mesh, bands at 70 k-points, spin-polarised): 1.9 to 2.4 min each on 16 vCPUs (AMD EPYC), summing to 6.4 min.", "Together these used 20 vCPU-hours."]}}